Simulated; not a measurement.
{"guest": "Br", "face": "TiSi(210)", "about": "Br in place of Ti, from the face inwards. That bears on whether it gathers at the face of a growing film of TiSi, or is buried in it. The face was cut from the crystal with a = 6.52, b = 3.63, c = 4.99 Å, with Si and Ti outermost.", "method": "Plane-wave PAW DFT in VASP 6.6.1, with its usual datasets at 450 eV. rev-vdW-DF2 made the structures, from the proposals of the learned potential PET-MAD. RPBE, BEEF-vdW and r²SCAN+rVV10 are single points on those, with all lengths scaled to each one's own lattice. The face is an ideal one, in a small cell with no other defect, and energies are electronic unless they say otherwise. The slab is Ti40Si40, 10.6 Å thick with its lowest 24 atoms held, in a cell of 0.97 nm² by 24 Å. Its k-mesh is 2×2 shifted for structures and 3×4 shifted for energies, which are extrapolated from a Gaussian smearing of 0.2 eV, and have a dipole correction. The slab's runs have no spin, and each state was tested for a magnet from one start in rev-vdW-DF2. Against rev-vdW-DF2's, lengths are +1.0% in RPBE, +0.1% in BEEF-vdW, -0.2% in r²SCAN+rVV10. The guest is counted from HBr less ½ H2, in the gas, and the atom that it replaces from solid Ti, which needn't be in equilibrium with this compound.", "search": "One Ti atom was replaced in each of 4 of its planes. At each site, PET-MAD relaxed 32 starts up to 1.5 Å off the site, and DFT the lowest one or two that stayed within 2.4 Å of it and left the other atoms on theirs. Any structure in which whole planes of the film had slid was set aside, even if lower, since these values are for the unfaulted film. The guest may be lower between the atoms, on top of the face, or where a neighbour has filled the site, none of which is sought here, and nor is any barrier.", "known_errors": ["Our check against measurements, mostly quoted ones, had only lone atoms in pure metals, with no halogen and only two on a lattice site. It added the interstitials' zero-point energies. For the deepest H's energy against the enthalpy of solution in the bulk, in 14 cases (H), rev-vdW-DF2 was off by a mean 0.11 eV (24% of their mean size), and by 21% in the changes between them, which met our mark. The first figure is 42% in RPBE, 52% in BEEF-vdW and 23% in r²SCAN+rVV10. For the face's state against the deepest, beside the enthalpy of segregation, in 15 cases (C, S, Si and H), rev-vdW-DF2 was off by a mean 0.29 eV (23% of their mean size), and by 56% in the changes between them, which missed our mark. The first figure is 25% in RPBE, 25% in BEEF-vdW and 30% in r²SCAN+rVV10. Those on a lattice site were off by 0.70 eV (50%) and 0.75 eV (79%), against measurements that we had marked beforehand as weak.", "In random samples, the differences between a case's states and tops moved by a mean 0.01 eV (1% of their mean size) and at most 0.10 eV, in 174 cases, with two more k-points each way in rev-vdW-DF2. Lone atoms' formation energies then moved by a mean 0.01 eV (1% of their mean size) and at most 0.14 eV, in 171 cases. The Bader charges' grid wasn't tested.", "Our DFT code, a second code with its own datasets, differed on the energies between states and tops by a mean 0.02 eV (1% of their mean size) and at most 0.14 eV, in 122 cases, and in r²SCAN+rVV10 by a mean 0.02 eV (1% of their mean size) and at most 0.15 eV, in 122 cases. It didn't repeat the formation energies.", "On lattice sites, a larger slab moved those differences in rev-vdW-DF2 by a mean 0.11 eV (13% of their mean size) and at most 0.53 eV, in 18 cases, and the formation energies by a mean 0.09 eV (5% of their mean size) and at most 0.59 eV, in 20 cases.", "Between the atoms, a larger slab moved those differences in rev-vdW-DF2 by a mean 0.08 eV (4% of their mean size) and at most 0.37 eV, in 9 cases, and the formation energies by a mean 0.05 eV (4% of their mean size) and at most 0.20 eV, in 9 cases.", "With three times the starts, on the same potential, 1 of 119 states and 1 of 15 tops were new or over 0.05 eV lower."], "sites": [{"site_under_the_outermost_atoms_Å": 0.4, "outcome": "No minimum was found with the guest on that site. DFT's starts ended 2 with the guest over 2.4 Å from the site."}, {"site_under_the_outermost_atoms_Å": 0.8, "outcome": "No minimum was found with the guest on that site. DFT's starts ended 2 with the guest over 2.4 Å from the site."}, {"site_under_the_outermost_atoms_Å": 3.1, "the_guest_lies": "beside or over the vacancy, rather than in it", "formation_energy_eV": {"rev-vdW-DF2": 4.44, "RPBE": 5.19, "BEEF-vdW": 5.02, "r²SCAN+rVV10": 5.13, "range": "0.75 eV, 15% of their mean size", "signs": "agree"}, "energy_over_that_at_5.1_Å_eV": {"rev-vdW-DF2": -1.18, "RPBE": -1.06, "BEEF-vdW": -1.1, "r²SCAN+rVV10": -1.16, "range": "0.12 eV, 11% of their mean size", "signs": "agree"}, "in_rev-vdW-DF2": {"move_off_the_site_Å": 1.01, "height_over_the_clean_face's_outermost_atoms_Å": -2.29, "nearest_neighbours_Å": {"Ti": [2.47, 2.56, 2.8, 2.92], "Si": [2.55, 2.8, 2.89, 2.89]}, "bader_charge_e": -0.69, "largest_move_of_a_film_atom_Å": 0.97, "it_and_its_neighbours_Å": "Br 0.00 0.00 -2.29; Ti 0.16 1.46 -0.30; Si -1.90 -1.18 -3.52; Ti -1.84 -1.02 -0.82; Ti -2.33 1.51 -2.67; Si -0.07 2.79 -2.50; Si 0.88 -0.97 0.29; Si 2.25 -1.79 -2.55; Ti -0.11 -2.89 -2.65"}}, {"site_under_the_outermost_atoms_Å": 5.1, "the_guest_lies": "in the site", "formation_energy_eV": {"rev-vdW-DF2": 5.62, "RPBE": 6.25, "BEEF-vdW": 6.12, "r²SCAN+rVV10": 6.29, "range": "0.67 eV, 11% of their mean size", "signs": "agree"}, "in_rev-vdW-DF2": {"move_off_the_site_Å": 0.77, "height_over_the_clean_face's_outermost_atoms_Å": -5.53, "nearest_neighbours_Å": {"Si": [2.29, 2.69, 2.78], "Ti": [2.61, 2.67]}, "bader_charge_e": -0.75, "largest_move_of_a_film_atom_Å": 0.45, "it_and_its_neighbours_Å": "Br 0.00 0.00 -5.53; Si -1.39 1.81 -5.79; Ti -0.24 0.65 -8.04; Ti -2.62 -0.55 -5.60; Si 1.42 -1.27 -7.43; Si -1.06 -2.49 -4.90"}}], "run_times": ["rev-vdW-DF2 single points on a crystal at several volumes in VASP, 2 runs (2 to 8 atoms): 539 to 549 s each on 16 vCPUs (AMD EPYC, Intel Xeon).", "RPBE single points on a crystal at several volumes in VASP, 2 runs (2 to 8 atoms): 63 to 211 s each on 16 vCPUs (AMD EPYC, Intel Xeon).", "BEEF-vdW single points on a crystal at several volumes in VASP, 2 runs (2 to 8 atoms): 542 to 566 s each on 16 vCPUs (AMD EPYC, Intel Xeon).", "r²SCAN+rVV10 single points on a crystal at several volumes in VASP, 2 runs (2 to 8 atoms): 160 to 863 s each on 16 vCPUs (AMD EPYC).", "a search with the learned potential PET-MAD, 5 runs (80 atoms): 40 to 136 s each on 16 vCPUs (AMD EPYC, Intel Xeon).", "rev-vdW-DF2 relaxation of a slab in VASP, with the learned potential PET-MAD choosing the steps, 10 runs (80 atoms): 643 to 2,617 s each on 16 vCPUs (AMD EPYC, Intel Xeon).", "rev-vdW-DF2 single point on a slab in VASP, with Bader's charges by critic2, 4 runs (80 atoms): 1,204 to 4,116 s each on 16 vCPUs (AMD EPYC).", "RPBE, BEEF-vdW and r²SCAN+rVV10 single points on a slab in VASP, 3 runs (80 atoms): 5,512 to 9,900 s each on 16 vCPUs (AMD EPYC, Intel Xeon).", "rev-vdW-DF2 test for spin in VASP, 3 runs (80 atoms): 1,394 to 7,000 s each on 16 vCPUs (AMD EPYC, Intel Xeon).", "rev-vdW-DF2 relaxation of a molecule, and its single points in four functionals, in VASP, 2 runs (2 atoms): 132 to 145 s each on 16 vCPUs (AMD EPYC)."]}